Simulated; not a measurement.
{"formula": "BaGe4O9", "space_group": "P321", "property": "point defect", "of": {"defect": "K on Ba's site"}, "method": {"name": "r²SCAN supercell at one k-point, searched from several starting structures in PBEsol, corrected for its size, and set against HSE06's band edges", "program": "VASP 6.6.1, with our DFT code for the band edges and the permittivity, and pydefect 0.10.1 for the correction", "known_error": "Twenty-four acceptors' levels were 0.26 eV from measured ones on average, and mostly too deep; formation energies were 0.5 eV off for Schottky and Frenkel pairs, nearly all in halides, and a like calculation of neutral oxygen vacancies was 0.8 eV off."}, "notes": ["Charges from +1 to −1 were calculated, in a supercell of 84 atoms whose images lie 9.5 Å apart. There, at one mean-value k-point, away from Γ, VASP relaxed eight defect structures with PBEsol, and then, with r²SCAN, the best at each charge that the defect held. A relaxation stops, often at its first step in the second functional, once it is predicted to gain under 4 meV more in the first or 8 meV in the second, and that gain is counted. One that runs out of steps may have up to 50 meV left. The size correction (after Kumagai and Oba) uses a static permittivity of 9.8 to 12.0 by axis.", "Only the nearest neighbours are listed, so longer bonds may be left out.", "The remaining notes are on the crystal's structure and ground state.", "The gap in r²SCAN is typically 20 to 30% too narrow, by our tests."], "caution": "Some of these results are doubtful; see the notes after them.", "values": {"stable_charges": null, "transition_levels": null, "formation_energy_with_fermi_level_at_valence_band_top_eV": null, "formation_energy_with_fermi_level_in_mid_gap_eV": null}, "structure": {"cell": {"a": 11.649, "c": 4.755}, "sites": [["Ba", "3e", 0.332, 0, 0], ["Ge", "1a", 0, 0, 0], ["Ge", "2d", "1/3", "2/3", 0.1011], ["Ge", "3f", 0.821, 0, 0.5], ["Ge", "6g", 0.1498, 0.6625, 0.5916], ["O", "3f", 0.5179, 0, 0.5], ["O", "6g", 0.0636, 0.1519, 0.2352], ["O", "6g", 0.1115, 0.7868, 0.6916], ["O", "6g", 0.182, 0.5885, 0.8753], ["O", "6g", 0.2501, 0.5137, 0.3256]], "relaxed_in": "r²SCAN", "starting_structure": "a calculated one from the Materials Project"}, "ground_state": {"method": "r²SCAN", "program": "our DFT code", "energy_above_hull_meV_per_atom": 0, "magnetic_order": "none"}, "notes_on_the_results": {"notes": ["The band edges are HSE06's, by our DFT code, 5.2 eV apart. Aligned by the mean electrostatic potential, HSE06's valence-band top lies 0.82 eV below r²SCAN's, and its conduction-band bottom 0.34 eV above r²SCAN's, whose gap is 4.04 eV with the supercell's settings. Unless it is said below, a deep level stays put while those edges move, so its depth changes by that edge's shift.", "The defect's levels aren't settled, since at a charge of +1 the whole cell rearranged. Started from the same rearrangement, the perfect supercell gains nothing that matters in PBEsol, so the rearrangement is the defect's own, and reaches too far for this cell.", "The study goes on without counting those runs of the defect, so none of the numbers below is settled. That leaves no calculated state at a charge of +1, though one there may be stable. It may lie far lower, so any formation energy below may be far too high, and any charge beyond those that were calculated is a guess. As the Fermi level rises through the gap, the defect's charge goes from 0 to −1. (0/−1) lies 1.39 eV above the valence-band top and 3.81 eV below the conduction-band bottom: its hole traps itself on a single O (one with 2 Ge and 1 K neighbours). That comes from the closed shell's own orbital, counted from the band edge, which avoids the self-interaction that spreads such a carrier. This level moves with that edge, so HSE06's shift is no part of its depth.", "At a charge of −1, it has 10 O at 2.73 to 3.30 Å, where Ba had 10 O at 2.73 to 3.22 Å. At a charge of 0 the defect has the trapped hole. 76% of its orbital is on one O, with 12% on another O nearby. The first O's 2 bonds to Ge, of 1.75 to 1.89 Å, lengthen by between 0.07 and 0.21 Å, and its bond to K, of 2.77 Å, lengthens by 0.12 Å.", "Formation energy, not settled: 0.77 eV with the Fermi level in mid-gap (1.98 eV at the valence-band top and −1.83 eV at the conduction-band bottom), under the conditions of growth that favour the defect most, with chemical potentials, counted from the elements at 0 K, of −3.06 eV for K and −6.44 eV for Ba, in equilibrium with O₂ gas at 1000 K and 1 bar, solid GeO₂ from the Materials Project and solid K₂BaGe₈O₁₈ from the Materials Project. Where the energy is below zero, the defect would form until it had moved the Fermi level.", "At a charge of 0 the defect can capture an electron from the conduction-band bottom, which frees 3.81 eV. Its luminescence isn't settled, since its levels aren't, so these numbers are only for information. The atoms then move, by 3.2 amu^½ Å in mass-weighted distance, and give 1.41 eV to phonons, so the emission peaks at 2.40 eV. Of that relaxation, 0.39 eV is the correction for the cell's size, mostly for the ions' polarisation beyond it. The motion and its forces are only those within the cell. By the forces that set off that motion, the phonons' mean energy is 56 meV, and so the Huang–Rhys factor is 25. That makes the band 0.67 eV wide at half its height in the cold, and 0.74 eV at 300 K. The two states' parabolas cross 1.0 eV up, which is the classical barrier to capture without light. Any error in HSE06's gap passes into these energies.", "At a charge of +1 at least one starting structure didn't settle, or rearranged the whole cell, and is left out.", "These further numbers aren't settled. A state at a charge of +1 isn't counted, since the whole cell rearranged. If it is counted, then by r²SCAN's own states, at +1 and −1, without the trapped one, (+1/−1) lies 0.54 eV above the valence-band top.", "The remaining notes are on the crystal's structure and ground state.", "The crystal's relaxation began in space group P3 with 42 atoms in the primitive cell, and ended within 0.03 Å of the higher symmetry of space group P321."]}, "run_times": {"this_property": ["Our DFT code, r²SCAN single point (42 atoms, 20 k-points): 30 s on 4 vCPUs (AMD EPYC).", "Our DFT code, r²SCAN single point (42 atoms, 81 k-points): 27 s on 16 vCPUs (AMD EPYC).", "Our DFT code, HSE06 single point with band energies (42 atoms, 16 k-points, bands at 2 k-points): 5.9 min on 16 vCPUs (AMD EPYC).", "Our DFT code, r²SCAN single point with band energies (42 atoms, 45 k-points, bands at 4 k-points): 21 s on 16 vCPUs (AMD EPYC).", "Our DFT code, r²SCAN DFPT Γ-point phonons, permittivity and Born charges with their ground state (42 atoms, 20 k-points, further k-points of its own for the field's response): 5.1 min on 16 vCPUs (AMD EPYC).", "pydefect, finite-size charge corrections, 18 runs: 2 to 5 s each on 4 vCPUs (AMD EPYC), summing to 46 s.", "Its runs, timed or not, include those on the perfect crystal, and any on an element, but not those behind its hull of competing phases."]}}